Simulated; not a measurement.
{"formula": "Eu2ZnGe2OS6", "space_group": "P-42_1m", "property": "relaxed structure and ground state", "method": {"name": "rev-vdW-DF2", "program": "VASP 6.6.1", "in_general": "The crystal is relaxed with density functional theory in VASP, a plane-wave PAW code, using rev-vdW-DF2, a nonlocal van der Waals functional, with spin. DFT starts from a learned potential's guess (PET-MAD or PET-OMat) where that lies near the starting structure, and from the starting structure too where the guess goes far. A few collinear magnetic orders are tried wherever a moment survives, and the relaxation keeps the starting symmetry unless such an order lowers it. All this is at 0 K, for perfectly ordered crystals, without zero-point energy, spin–orbit coupling or a Hubbard U. VASP gives the energies, forces and stresses, and our own optimiser moves the atoms and the cell, with the stress corrected for the finite cutoff.", "caveats": ["The ground state's runs didn't search the filling of the open d or f shell, so a state of lower energy, perhaps with a gap, may have been missed."]}, "caution": "Some of these results are doubtful; see the notes after them.", "structure": {"cell": {"a": 9.343, "c": 6.107}, "sites": [["Eu", "4e", 0.8444, 0.6556, -0.0005], ["Ge", "4e", 0.8709, 0.3709, 0.5809], ["Zn", "2b", 0.5, 0.5, 0.5], ["S", "8f", 0.671, 0.4363, 0.7574], ["S", "4e", 0.8652, 0.3652, 0.2223], ["O", "2c", 0, 0.5, 0.7101]], "relaxed_in": "rev-vdW-DF2", "starting_structure": "a measured one from the Crystallography Open Database", "before_relaxation": {"space_group": "P-42_1m", "cell": {"a": 9.384, "c": 6.151}, "sites": [["Eu", "4e", 0.8422, 0.6578, 0.002], ["Ge", "4e", 0.8729, 0.3729, 0.5793], ["Zn", "2b", 0.5, 0.5, 0.5], ["S", "8f", 0.6759, 0.4372, 0.7482], ["S", "4e", 0.8651, 0.3651, 0.2311], ["O", "2c", 0, 0.5, 0.6976]]}}, "values": {"volume_Å3_per_atom": 22.21, "density_g_per_cm3": 4.5, "formation_energy_eV_per_atom": -1.305, "band_gap_eV": 0.0, "magnetic_order": "antiferromagnetic", "net_spin_moment_μB_per_formula_unit": 0.0, "largest_atomic_spin_moment_μB": 6.69}, "measured": ["The calculation began from the structure of COD 7249574 (Wang et al., CrystEngComm, 2024, doi:10.1039/D4CE01051E)."], "notes_on_the_results": {"notes": ["Relaxed Eu₂ZnGe₂OS₆: space group P-42_1m, 24 atoms in the primitive cell, 22.21 Å³ per atom, 4.50 g/cm³", "Neighbours: Eu has 1 O at 2.71 Å and 7 S at 3.00 to 3.08 Å. Ge has 1 O at 1.88 Å and 3 S (1 at 2.19 and 2 at 2.24 Å) [GeOS₃ tetrahedron, angles 99 to 118°]. Zn has 4 S at 2.32 Å [ZnS₄ tetrahedron, angles 95 to 117°]. S1 has 1 Ge at 2.24 Å, 1 Zn at 2.32 Å (Ge–S–Zn 109°) and 2 Eu at 3.00 and 3.02 Å. S2 has 1 Ge at 2.19 Å and 3 Eu (2 at 3.04 and 1 at 3.08 Å). O has 2 Ge at 1.88 Å (130° apart) and 2 Eu at 2.71 Å. The shortest Ge–Ge distance is 3.41 Å, Eu–Ge 3.70 Å and Ge–Zn 3.70 Å.", "Formation energy: −1.305 eV per atom, from bcc Eu (space group Im-3m, antiferromagnetic in rev-vdW-DF2), hcp Zn (space group P6_3/mmc), Ge (space group Fd-3m), O₂ molecules and orthorhombic S₈ (space group Fddd).", "Magnetism: undecided, since the lowest states are too close to rank with confidence. One has a net moment of 13.9 μB per formula unit, and the results here are for another, which is antiferromagnetic, with no net moment. Spins are parallel out to 4.11 Å, and opposed in all of the Eu–Eu pairs at 4.99 Å and in none at 6.11 Å. The spins form (100) layers 1.8 to 2.9 Å apart, two up and two down. The moments within atomic spheres, whose radii are about 0.4 of each atom's shortest bond and so grow with it, are Eu ±6.69 μB.", "No state is clearly lower than this one, of those found from six collinear starts. On the structure relaxed from parallel spins, rougher runs with fewer k-points give the states these energies in meV per Eu, by the share of Eu–Eu pairs that are opposed: none at 4.11 Å, none at 4.99 Å and all at 6.11 Å, −3.7; none at 4.11 Å, all at 4.99 Å and all at 6.11 Å, −3.1; none at 4.11 Å, half at 4.99 Å and all at 6.11 Å, −2.9; this order (none at 4.11 Å, all at 4.99 Å and none at 6.11 Å), −2.4; all at 4.11 Å, half at 4.99 Å and none at 6.11 Å, −2.2; parallel, 0. With the full k-points, and relaxed only where that promised a gain, this state lies 2.7 meV per Eu below parallel spins. Relaxing this order promised next to no gain, so its structure is the one to which the parallel start relaxed.", "Band gap (rev-vdW-DF2): none, or under 0.05 eV, as the valence and conduction bands touch or nearly do. The density of states at the Fermi level, averaged over about 0.1 eV, is 0.23 per eV per atom. But rev-vdW-DF2 puts europium's filled 4f states too high, which often closes a gap. The electrons here nearly fill whole bands, so the real crystal may well be a semiconductor."], "on_the_method": {"caveats": ["The density of states at the Fermi level, averaged over about 0.1 eV, is 0.23 per eV per atom. But rev-vdW-DF2 puts europium's filled 4f states too high, which often closes a gap."]}}, "run_times": {"this_calculation": ["The learned potential PET-OMat, first guess at the structure, which DFT may not use (24 atoms): 8 s on 4 vCPUs (Intel Xeon).", "VASP, rev-vdW-DF2 single point, 12 runs (spin-polarised): from 2.9 min (24 atoms, 8 k-points, light settings) to 36 min (48 atoms, 54 k-points) on 32 vCPUs, summing to 2.7 h.", "The learned potential PET-OMat, finite-difference Hessian to precondition DFT's relaxation (24 atoms): 9 s on 4 vCPUs (Intel Xeon).", "VASP, rev-vdW-DF2 relaxation (24 atoms, 54 k-points, spin-polarised, 4 steps): 33 min on 32 vCPUs (Intel Xeon).", "VASP, rev-vdW-DF2 single point with band energies (24 atoms, 108 k-points, bands at 83 k-points, spin-polarised): 31 min on 32 vCPUs (Intel Xeon).", "Together these used 121 vCPU-hours."]}}